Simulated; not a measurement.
{"material": "I4/mmm Pt₂Si(100) on Fm-3m LaMg₃(100)", "family": "joints between two conductors", "design": {"substrate": "LaMg3", "film": "Pt2Si", "fit": 1}, "method": "One abrupt interface between two stoichiometric slabs in vacuum, at 0 K, with the film strained to the substrate. Indices are on the axes of each space group's standard setting. Each crystal was relaxed beforehand in r²SCAN+rVV10 in VASP. The learned potential PET-MAD ranked its faces and endings, and with D3 chose the arrangement, and but for magnetic metals and some other magnets set the film's thinning and inner displacements and each slab's far face, which DFT holds as they are. r²SCAN+rVV10 in our DFT code (PAW, 480 eV, dipole correction) relaxed up to 6 Å on each side of the interface, and the same atoms of each slab alone, for up to three pairs of endings. The values are those of the pair with the highest work of separation less the cost of its two cuts, which is the potential's less what the bare slabs gain in DFT.", "check_against_measurements": {"summary": "The works were compared with published values for 30 pairs. The 6 pairs of solid elements, whose values rest on estimated surface energies, were 0.27 J/m² off (root mean square), but the 24 of a metal on a carbide, nitride or boride, mostly measured as liquid drops and then raised by 28% (the median by which the solid metals' calculated surface energies exceed their liquids' measured surface tensions), were 1.3 J/m² too high on average, and their differences hardly beat predicting none (1.15 against 1.26 J/m²). The work functions of 41 faces, nearly all of elements, were 0.31 eV off, and 0.11 eV too low on average. Works between other compounds, and the distance, are unchecked. About a fifth of the library was added after this comparison: most of its magnets, ordered alloys and semimetals, every crystal of over 24 atoms, and those with Pr, Nd or a noble gas.", "properties": {"work of separation": {"bar": "missed, with an error in a change of 1.18 J/m², against a bar of 0.45 and 1.44 for predicting no change", "least_change_taken_as_resolved": "1.45 J/m²"}, "contact potential": {"bar": "missed, with an error in a change of 0.41 eV, against a bar of 0.30 and 0.82 for predicting no change", "least_change_taken_as_resolved": "0.45 eV"}}}, "warnings": ["Nothing tests how far the two crystals would react in time, or whether this interface could be grown. Other faces, endings or oxygen contents can give very different values."], "caution": "Some of these results are doubtful; see the notes after them.", "substrate": {"formula": "LaMg3", "space_group": "Fm-3m", "lattice_lengths_A": [7.47, 7.47, 7.47], "face": "(100)", "cells_in_the_ending": 1, "outer_planes_before_relaxing": "Mg₂, LaMg at 1.9 Å", "on_the_relaxed_bare_face": "each element's outermost atom lies at a depth of 0.0 Å for Mg and 2.0 Å for La", "bare_work_function_eV": 3.39}, "film": {"formula": "Pt2Si", "space_group": "I4/mmm", "lattice_lengths_A": [3.938, 3.938, 5.954], "face": "(100)", "cells_in_the_ending": 1, "outer_planes_before_relaxing": "Pt₂Si, Pt₂Si at 2.0 Å", "on_the_relaxed_bare_face": "each element's outermost atom lies at a depth of 0.0 Å for Si and 0.1 Å for Pt", "note": "The lattice lengths are the unstrained crystal's, and the bare levels the strained film's.", "bare_work_function_eV": 5.35}, "fit": "6 cells of Pt₂Si(100) on 5 of LaMg₃(100), with [001] along [01-3], in 139.5 Å² and 188 atoms; the film is strained by +0.0% and −0.8% in the plane and +0.7% along its normal", "values": {"work_of_separation_J_per_m2": 3.09, "shortest_distance_across_A": 2.57, "contact_potential_eV": 1.96}, "standard_errors": {"work_of_separation_J_per_m2": 0.05, "contact_potential_eV": 0.1, "shortest_distance_across_A": 0.03}, "definitions": {"work_of_separation_J_per_m2": "The energy to part the interface into two relaxed slabs, with the film still strained.", "shortest_distance_across_A": "The shortest distance between an atom of the substrate and one of the film.", "contact_potential_eV": "The film's work function less the substrate's, on the bare faces that join.", "standard_errors": "Rough allowances for tied endings, a field in a slab, charge in r²SCAN's bands or a semimetal's gap on the k-mesh. They aren't statistical, and leave out the method's own error."}, "search": ["the learned potential PET-MAD, with D3's dispersion, relaxed 32 placings of 2 pairs of endings, and has a work of separation of 3.30 J/m² for this one", "LaMg₃ ends, before relaxing and in one cell of its face, in Mg₂, LaMg at 1.9 Å", "Pt₂Si ends, before relaxing and in one cell of its face, in Pt₂Si, Pt₂Si at 2.0 Å"], "other_endings": ["in the same DFT with LaMg₃ ending in LaMg, Mg₂ at 1.9 Å, which ranks 0.11 J/m² behind: contact potential +2.15 eV and work of separation 2.99 J/m², with a bare work function of 3.20 eV for LaMg₃ and Pt–Mg nearest across (its joined cell's furthest atom, of Mg, moved 3.75 Å; less sure, for a rearranged joined cell)", "another pair of endings ties with the first, in this ranking or in the potential's alone, so its values could have come first"], "bonding": "shortest distance across 2.57 Å (Pt–Mg, the film's atom first); contacts within 1.17 times their covalent radii and 0.7 Å of both atoms' shortest: Pt–Mg 30.1 per nm² at 2.57–3.22 Å, Si–Mg 5.7 per nm² at 2.59–2.94 Å, Pt–La 7.2 per nm² at 2.80–3.34 Å, Si–La 2.2 per nm² at 3.25–3.40 Å", "structure": {"cell_A": [[5.282, 10.564, 0.0], [-10.564, 5.282, 0.0], [0.0, 0.0, 38.4]], "symbols": "La Mg Mg Mg La Mg Mg Mg La Mg Mg Mg La Mg Mg Mg La Mg Mg Mg La Mg Mg Mg La Mg Mg Mg La Mg Mg Mg La Mg Mg Mg La Mg Mg Mg La Mg Mg Mg La Mg Mg Mg La Mg Mg Mg La Mg Mg Mg La Mg Mg Mg La Mg Mg Mg La Mg Mg Mg La Mg Mg Mg La Mg Mg Mg La Mg Mg Mg Pt Pt Si Pt Pt Si Pt Pt Si Pt Pt Si Pt Pt Si Pt Pt Si Pt Pt Si Pt Pt Si Pt Pt Si Pt Pt Si Pt Pt Si Pt Pt Si Pt Pt Si Pt Pt Si Pt Pt Si Pt Pt Si Pt Pt Si Pt Pt Si Pt Pt Si Pt Pt Si Pt Pt Si Pt Pt Si Pt Pt Si Pt Pt Si Pt Pt Si Pt Pt Si Pt Pt Si Pt Pt Si Pt Pt Si Pt Pt Si Pt Pt Si Pt Pt Si Pt Pt Si Pt Pt Si Pt Pt Si Pt Pt Si", "substrate_atoms": 80, "positions_from_the_learned_potential_A": [[-5.28, 5.28, 6.8], [-2.64, 7.92, 7.07], [-2.63, 5.28, 8.73], [-5.28, 7.92, 8.72], [-2.65, 7.92, 10.6], [-5.28, 5.28, 10.55], [-5.28, 7.92, 12.4], [-2.64, 5.28, 12.4], [-5.28, 5.28, 14.27], [-2.64, 7.92, 14.27], [-2.69, 5.33, 16.18], [-5.2, 7.94, 16.22], [-2.62, 8.53, 18.74], [-4.95, 5.52, 18.01], [-3.05, 5.87, 20.84], [-0.06, 4.51, 20.97], [-5.28, 10.56, 6.8], [-2.64, 13.2, 7.07], [-2.63, 10.56, 8.73], [-5.28, 13.2, 8.72], [-2.65, 13.21, 10.6], [-5.28, 10.56, 10.55], [-5.28, 13.2, 12.4], [-2.64, 10.56, 12.4], [-5.28, 10.56, 14.27], [-2.64, 13.2, 14.27], [-2.58, 10.45, 16.05], [-5.51, 13.2, 15.94], [-2.99, 13.07, 17.89], [-5.27, 10.66, 17.56], [-4.21, 13.45, 21.06], [-1.6, 11.48, 20.9], [-10.56, 5.28, 6.8], [-7.93, 7.92, 7.07], [-7.91, 5.28, 8.73], [-0.0, 2.64, 8.72], [-7.93, 7.92, 10.6], [-5.28, 15.84, 10.55], [0.0, 2.64, 12.4], [-7.92, 5.28, 12.4], [0.0, 0.0, 14.27], [-7.92, 7.92, 14.27], [-7.78, 5.95, 16.56], [0.01, 2.63, 16.11], [-6.27, 8.27, 19.71], [-5.23, 15.74, 17.61], [1.04, 2.38, 18.88], [-7.63, 5.24, 19.52], [0.01, 5.28, 6.8], [2.64, 7.92, 7.07], [-7.91, 10.56, 8.73], [-0.0, 7.92, 8.72], [2.64, 7.92, 10.6], [0.0, 5.28, 10.55], [-0.0, 7.92, 12.4], [2.64, 5.28, 12.4], [0.0, 5.28, 14.27], [2.64, 7.92, 14.27], [-7.96, 10.3, 16.34], [0.15, 7.95, 16.38], [3.6, 7.96, 18.96], [-0.32, 5.11, 17.72], [0.29, 7.44, 19.31], [2.12, 5.16, 19.18], [0.01, 10.56, 6.8], [-2.64, 2.64, 7.07], [2.65, 10.56, 8.73], [-0.0, 13.2, 8.72], [-2.65, 2.64, 10.6], [0.0, 10.56, 10.55], [-5.28, 2.64, 12.4], [2.64, 10.56, 12.4], [0.0, 10.56, 14.27], [-2.64, 2.64, 14.27], [2.61, 10.46, 16.27], [-5.07, 2.63, 16.41], [-2.31, 2.4, 18.86], [0.37, 10.6, 18.51], [-5.53, 3.07, 19.41], [3.03, 10.11, 21.24], [-4.7, 12.13, 31.52], [-3.45, 14.64, 31.52], [-2.32, 12.51, 31.6], [-1.65, 13.84, 29.57], [-2.98, 11.17, 29.57], [-5.4, 10.75, 29.69], [-4.74, 12.06, 27.62], [-3.41, 14.71, 27.62], [-2.32, 12.51, 27.63], [-1.66, 13.81, 25.67], [-2.96, 11.18, 25.64], [-5.39, 10.74, 25.65], [-4.7, 12.02, 23.69], [-3.52, 14.62, 23.78], [-2.35, 12.48, 23.59], [-1.73, 14.02, 21.69], [-3.95, 10.91, 19.78], [-5.33, 10.74, 21.68], [-7.35, 6.85, 31.52], [-6.09, 9.36, 31.52], [-4.96, 7.23, 31.6], [-4.29, 8.56, 29.57], [-5.62, 5.89, 29.57], [-8.04, 5.46, 29.69], [-7.38, 6.77, 27.62], [-6.05, 9.43, 27.62], [-4.96, 7.22, 27.63], [-4.3, 8.53, 25.65], [-5.61, 5.92, 25.63], [-8.03, 5.47, 25.63], [-7.35, 6.8, 23.64], [-6.0, 9.43, 23.66], [-4.97, 7.2, 23.56], [-4.22, 8.52, 21.63], [-5.66, 5.93, 21.48], [-8.48, 5.45, 21.95], [-1.18, 10.37, 31.52], [0.07, 12.88, 31.52], [1.2, 10.75, 31.6], [1.87, 12.08, 29.57], [0.54, 9.41, 29.57], [-1.88, 8.99, 29.69], [-1.22, 10.3, 27.62], [0.11, 12.95, 27.62], [1.2, 10.75, 27.63], [1.85, 12.06, 25.64], [0.53, 9.46, 25.64], [-1.86, 8.99, 25.63], [-1.2, 10.36, 23.6], [0.06, 12.94, 23.7], [1.19, 10.81, 23.49], [1.12, 12.06, 20.98], [0.32, 9.45, 20.98], [-1.94, 8.97, 21.83], [-3.82, 5.09, 31.52], [-2.57, 7.6, 31.52], [-1.44, 5.47, 31.6], [-0.77, 6.79, 29.57], [-2.1, 4.13, 29.57], [-4.52, 3.7, 29.69], [-3.86, 5.01, 27.62], [-2.53, 7.67, 27.62], [-1.44, 5.46, 27.63], [-0.78, 6.75, 25.65], [-2.07, 4.14, 25.63], [-4.52, 3.69, 25.66], [-3.86, 5.01, 23.69], [-2.56, 7.6, 23.75], [-1.44, 5.37, 23.5], [-0.75, 6.94, 21.76], [-2.29, 3.46, 21.92], [-4.63, 3.74, 21.8], [2.34, 8.61, 31.52], [3.59, 11.12, 31.52], [-5.84, 14.27, 31.6], [-5.17, 15.6, 29.57], [-6.5, 12.94, 29.57], [1.64, 7.23, 29.69], [2.3, 8.53, 27.62], [3.63, 11.19, 27.62], [-5.84, 14.27, 27.63], [-5.2, 15.61, 25.67], [-6.52, 12.95, 25.64], [1.62, 7.24, 25.64], [2.2, 8.64, 23.67], [3.6, 11.24, 23.62], [-5.9, 14.34, 23.66], [-10.31, 5.42, 20.18], [-6.58, 12.85, 21.91], [1.63, 7.31, 21.64], [-0.3, 3.33, 31.52], [0.95, 5.84, 31.52], [-8.48, 8.99, 31.6], [-7.81, 10.32, 29.57], [-9.14, 7.65, 29.57], [-1.0, 1.94, 29.69], [-0.34, 3.25, 27.62], [0.99, 5.91, 27.62], [-8.48, 8.98, 27.63], [-7.82, 10.31, 25.62], [-9.1, 7.68, 25.64], [-0.99, 1.95, 25.66], [-0.23, 3.22, 23.68], [0.99, 5.93, 23.66], [-8.42, 9.01, 23.58], [-7.76, 10.37, 21.63], [-8.86, 7.77, 21.46], [-0.65, 1.74, 21.7]], "relaxed_positions_A": [[-5.28, 5.28, 6.8], [-2.64, 7.92, 7.07], [-2.63, 5.28, 8.73], [-5.28, 7.92, 8.72], [-2.65, 7.92, 10.6], [-5.28, 5.28, 10.55], [-5.28, 7.92, 12.4], [-2.64, 5.28, 12.4], [-5.28, 5.28, 14.27], [-2.64, 7.92, 14.27], [-2.69, 5.27, 16.2], [-5.37, 7.93, 16.26], [-2.79, 8.38, 18.65], [-5.02, 5.5, 18.0], [-3.02, 5.9, 20.92], [-0.06, 4.55, 21.0], [-5.28, 10.56, 6.8], [-2.64, 13.2, 7.07], [-2.63, 10.56, 8.73], [-5.28, 13.2, 8.72], [-2.65, 13.21, 10.6], [-5.28, 10.56, 10.55], [-5.28, 13.2, 12.4], [-2.64, 10.56, 12.4], [-5.28, 10.56, 14.27], [-2.64, 13.2, 14.27], [-2.58, 10.44, 16.09], [-5.49, 13.22, 15.96], [-2.99, 13.04, 17.92], [-5.28, 10.65, 17.61], [-4.19, 13.48, 21.06], [-1.59, 11.44, 20.97], [-10.56, 5.28, 6.8], [-7.93, 7.92, 7.07], [-7.91, 5.28, 8.73], [-0.0, 2.64, 8.72], [-7.93, 7.92, 10.6], [-5.28, 15.84, 10.55], [0.0, 2.64, 12.4], [-7.92, 5.28, 12.4], [0.0, 0.0, 14.27], [-7.92, 7.92, 14.27], [-7.8, 5.74, 16.45], [0.06, 2.66, 16.16], [-6.31, 8.27, 19.82], [-5.21, 15.78, 17.67], [1.05, 2.44, 18.93], [-7.63, 5.19, 19.51], [0.01, 5.28, 6.8], [2.64, 7.92, 7.07], [-7.91, 10.56, 8.73], [-0.0, 7.92, 8.72], [2.64, 7.92, 10.6], [0.0, 5.28, 10.55], [0.0, 7.92, 12.4], [2.64, 5.28, 12.4], [0.0, 5.28, 14.27], [2.64, 7.92, 14.27], [-7.98, 10.36, 16.35], [0.13, 7.97, 16.46], [3.59, 8.0, 18.91], [-0.31, 5.18, 17.78], [0.22, 7.58, 19.43], [2.12, 5.26, 19.23], [0.01, 10.56, 6.8], [-2.64, 2.64, 7.07], [2.65, 10.56, 8.73], [-0.0, 13.2, 8.72], [-2.65, 2.64, 10.6], [0.0, 10.56, 10.55], [-5.28, 2.64, 12.4], [2.64, 10.56, 12.4], [0.0, 10.56, 14.27], [-2.64, 2.64, 14.27], [2.61, 10.46, 16.31], [-5.1, 2.6, 16.43], [-2.3, 2.36, 18.89], [0.37, 10.55, 18.67], [-5.54, 3.02, 19.43], [3.11, 10.11, 21.27], [-4.69, 12.11, 31.57], [-3.44, 14.62, 31.57], [-2.3, 12.49, 31.65], [-1.64, 13.82, 29.62], [-2.97, 11.15, 29.62], [-5.39, 10.73, 29.73], [-4.73, 12.04, 27.66], [-3.4, 14.69, 27.66], [-2.31, 12.49, 27.67], [-1.66, 13.79, 25.7], [-2.95, 11.16, 25.67], [-5.38, 10.73, 25.69], [-4.7, 12.0, 23.7], [-3.5, 14.64, 23.79], [-2.34, 12.48, 23.62], [-1.7, 13.99, 21.73], [-3.92, 10.84, 19.81], [-5.32, 10.74, 21.7], [-7.33, 6.83, 31.57], [-6.08, 9.34, 31.57], [-4.95, 7.21, 31.65], [-4.28, 8.53, 29.62], [-5.61, 5.87, 29.62], [-8.03, 5.44, 29.73], [-7.37, 6.75, 27.66], [-6.04, 9.41, 27.66], [-4.95, 7.2, 27.67], [-4.29, 8.52, 25.69], [-5.6, 5.89, 25.68], [-8.02, 5.44, 25.69], [-7.34, 6.8, 23.71], [-6.0, 9.41, 23.69], [-4.95, 7.18, 23.63], [-4.22, 8.46, 21.67], [-5.67, 5.91, 21.56], [-8.36, 5.47, 21.97], [-1.17, 10.35, 31.57], [0.08, 12.86, 31.57], [1.22, 10.73, 31.65], [1.88, 12.06, 29.62], [0.55, 9.39, 29.62], [-1.86, 8.97, 29.73], [-1.21, 10.27, 27.66], [0.12, 12.93, 27.66], [1.22, 10.72, 27.67], [1.86, 12.03, 25.67], [0.54, 9.44, 25.66], [-1.85, 8.97, 25.69], [-1.21, 10.33, 23.63], [0.09, 12.9, 23.73], [1.2, 10.77, 23.52], [1.14, 12.07, 21.02], [0.45, 9.47, 21.36], [-1.95, 8.94, 21.83], [-3.81, 5.07, 31.57], [-2.56, 7.58, 31.57], [-1.42, 5.45, 31.65], [-0.76, 6.77, 29.62], [-2.09, 4.11, 29.62], [-4.51, 3.68, 29.73], [-3.85, 4.99, 27.66], [-2.52, 7.65, 27.66], [-1.42, 5.44, 27.67], [-0.77, 6.73, 25.68], [-2.07, 4.12, 25.67], [-4.51, 3.67, 25.71], [-3.86, 4.98, 23.73], [-2.54, 7.6, 23.79], [-1.44, 5.35, 23.56], [-0.71, 6.95, 21.85], [-2.28, 3.48, 21.93], [-4.62, 3.73, 21.84], [2.35, 8.59, 31.57], [3.6, 11.1, 31.57], [-5.83, 14.25, 31.65], [-5.16, 15.58, 29.62], [-6.49, 12.91, 29.62], [1.66, 7.2, 29.73], [2.31, 8.51, 27.66], [3.64, 11.17, 27.66], [-5.83, 14.25, 27.67], [-5.18, 15.58, 25.72], [-6.5, 12.95, 25.66], [1.64, 7.22, 25.7], [2.23, 8.58, 23.7], [3.61, 11.17, 23.69], [-5.86, 14.3, 23.66], [-10.24, 5.48, 20.25], [-6.56, 12.84, 21.86], [1.66, 7.23, 21.68], [-0.29, 3.31, 31.57], [0.96, 5.82, 31.57], [-8.47, 8.97, 31.65], [-7.8, 10.3, 29.62], [-9.13, 7.63, 29.62], [-0.98, 1.92, 29.73], [-0.33, 3.23, 27.66], [1.0, 5.89, 27.66], [-8.47, 8.96, 27.67], [-7.8, 10.29, 25.67], [-9.1, 7.65, 25.69], [-0.99, 1.92, 25.71], [-0.24, 3.2, 23.74], [1.0, 5.91, 23.71], [-8.43, 9.0, 23.66], [-7.75, 10.33, 21.7], [-8.91, 7.79, 21.55], [-0.67, 1.72, 21.8]], "largest_force_eV_per_A": 0.073}, "notes_on_the_results": {"warnings": ["The joined cell has rearranged, moving an atom of Mg in LaMg₃ by 3.2 Å and an atom of Pt in Pt₂Si by 2.2 Å, and another search could end elsewhere.", "The crystals have begun to react or mix, and the values include that. These atoms have lost at least half of their shortest bonds to their own crystal, and are bonded to the other: 1 Pt of Pt₂Si (from Si to Mg).", "In the joined cell, through much of the slab of LaMg₃, some distances between neighbours have changed by about 0.5 Å beyond any strain, so it may no longer have the structure that is named."]}, "run_times": ["structure search with the learned potential PET-MAD and D3 (188 atoms): 459 s on 16 vCPUs (AMD EPYC).", "r²SCAN+rVV10 relaxation of a slab in our DFT code, 5 runs (80 to 188 atoms): 36 to 1,471 s each on 16 vCPUs (AMD EPYC, Intel Xeon).", "r²SCAN+rVV10 single point of a slab in our DFT code, 2 runs (188 atoms): 312 to 950 s each on 60 vCPUs (AMD EPYC, Intel Xeon).", "r²SCAN+rVV10 single point of a slab in our DFT code, 3 runs (80 to 108 atoms): 56 to 292 s each on 16 vCPUs (AMD EPYC, Intel Xeon)."]}